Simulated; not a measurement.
{"fragment": "TaI4", "formula": "TaI4", "face": "TaSi₂(10-12)", "about": "Part of a network of reactions for the thermal atomic layer deposition of TaSi2 on itself. The slab was cut from the crystal at rev-vdW-DF2's lattice (a = 4.800, c = 6.586 Å), and is 7.6 Å thick, with its lowest 52% of atoms held and Si outermost. In rev-vdW-DF2 it had the lowest surface energy of 24 endings of 6 low-index faces that aren't polar, each in its smallest cell, at chemical potentials midway between those of the film's equilibria with its two neighbouring solids. In rev-vdW-DF2's tests of this slab with Cl, CO and an adatom, a finer k-mesh than the energies' moved an energy of adsorption by up to 0.009 eV (0.6%), a wider cell (where the site was the same) by 0.01 eV (0.7%), and more held layers by 0.06 eV (3.8%), where the percentages are of those energies' mean size.", "method": "Plane-wave PAW DFT. rev-vdW-DF2 made the structures and vibrations, from starts that learned potentials proposed, and r²SCAN+rVV10, optB88-vdW and RPBE are single points on those structures. optB88-vdW is close kin to rev-vdW-DF2, so their agreement shows little, and RPBE has no dispersion, so it binds large fragments too weakly. A star marks what is adsorbed. Each fragment is alone in its cell on a clean face, where a film that grows is crowded and rough. Energies are electronic, with no zero-point energy unless they say so. The slab is Ta27Si60, with its lowest 45 atoms held, in a cell of 1.53 nm² by 25 Å, with a dipole correction. Its k-mesh is 2×2 shifted for structures and 3×3 shifted for energies, which are extrapolated from a Gaussian smearing of 0.2 eV. Each energy had a search for lower electronic states. rev-vdW-DF2's also tested for a magnet, and the other methods have spin only where it found one. Free molecules and solids were relaxed in rev-vdW-DF2 too, in cells and meshes of their own, and each method has one cutoff for them and the slab. Atoms count as bonded within 1.22 times the sum of their covalent radii plus 0.1 Å, and hollows of different stacking aren't told apart. Wavenumbers are with the slab held still, so by the reduced mass the stretch of a bond to one of its atoms is too low, by up to about half where that atom is much the lighter.", "search": "The learned potential PET-MAD relaxed 112 starts, which were made by docking it at random sites. It then tried 96 changes to the lowest. Another learned potential relaxed 144 more starts. DFT relaxed 4 of the proposed structures.", "known_errors": ["Against 9 binding energies of H, O and small molecules on Ru, Rh and Ir, derived from measurements, the mean absolute error was 0.33 eV (29% of the mean size) in rev-vdW-DF2, 0.49 (43%) in r²SCAN+rVV10, 0.33 (29%) in optB88-vdW and 0.29 (25%) in RPBE. In rev-vdW-DF2, all of them were too strong. RPBE's error is mostly that of NH₃ and two alkanes, which it binds too weakly or not at all. In rev-vdW-DF2, 7 differences between them of over 0.2 eV (0.61 on average) were 25% off, and 100% had the right sign. So rev-vdW-DF2 missed our pass mark (0.2 eV and 25%, with differences under 50% off and 85% right in sign). Trends between faces are barely tested. No measured case had a halogen, a precursor or a large ligand, or was on Mo or a compound.", "In all 26 whole reactions that were checked against tabulated enthalpies (of metal halides, carbonyls and RuO₄), all four methods put the way from the gaseous precursor to the film too far uphill, by a mean 1.6 to 1.9 eV a molecule (47% to 57% of the mean size). Their spread doesn't show this error, and how it's shared among the steps is unknown.", "A random 75 early fragments were searched again, about three times as hard and from another seed. In rev-vdW-DF2 that found a state over 0.1 eV lower (3% of a mean formation energy) in 6 of them, by at most 0.8 eV. The larger ones among them had had about 50 to 65 starts on PET-MAD, where later ones have 112."], "first_starts_that_became_something_else_on_PET-MAD": {"TaI3* + I*": 25, "TaI2* + 2 I*": 2}, "adsorption_energy_eV": {"reaction": "TaI4(g) → TaI4*", "unpaired_electrons_in_the_gas": 1, "rev-vdW-DF2": -3.82, "r²SCAN+rVV10": -3.83, "optB88-vdW": -3.58, "RPBE": -1.95, "range": "1.88 eV, 57% of their mean size (0.25 eV without RPBE)", "signs": "agree"}, "formation_energy_eV": {"reaction": "Ta(solid) + 4 HI(g) → TaI4* + 2 H2(g)", "rev-vdW-DF2": -5.87, "r²SCAN+rVV10": -6.18, "optB88-vdW": -5.93, "RPBE": -4.12, "range": "2.06 eV, 37% of their mean size (0.31 eV without RPBE)", "signs": "agree"}, "desorption": {"about": "Whole, by detailed balance with an ideal gas, assuming that every collision sticks with no barrier, on 15 sites a nm². It may react sooner. The adsorbate's atoms vibrate harmonically on a rigid slab, with imaginary modes and those under 50 cm⁻¹ raised to that, which understates the entropy of what is loosely bound.", "°C": [200, 300, 400], "rev-vdW-DF2_zero_point_change_on_adsorbing_eV": 0.01, "free_energy_of_adsorption_at_10_Pa_eV": {"rev-vdW-DF2": [-2.36, -2.07, -1.78], "r²SCAN+rVV10": [-2.36, -2.07, -1.79], "optB88-vdW": [-2.12, -1.83, -1.54], "RPBE": [-0.49, -0.2, 0.09]}, "log10_rate_constant_per_s": {"rev-vdW-DF2": [-21.6, -14.7, -9.9], "r²SCAN+rVV10": [-21.7, -14.8, -10.0], "optB88-vdW": [-19.1, -12.6, -8.1], "RPBE": [-1.7, 1.7, 4.1], "range": [20.0, 16.5, 14.1], "range_without_RPBE": [2.6, 2.2, 1.9]}}, "in_rev-vdW-DF2": {"bonded": "Ta to 5 Si and 2 Ta; I to 1 Ta; I to 1 Si (×2); I to 1 Si and 1 Ta", "bonds_to_the_slab_Å": {"Ta1–Si(s)": [2.53, 2.53, 2.74, 2.8, 2.98], "Ta1–Ta(s)": [3.1, 3.16], "I2–Ta(s)": [2.95], "I3–Si(s)": [2.61], "I4–Ta(s)": [2.97], "I4–Si(s)": [3.11], "I5–Si(s)": [2.64]}, "own_bonds_Å": {"Ta1–I2": 2.99, "Ta1–I3": 3.25, "Ta1–I4": 2.96, "Ta1–I5": 3.14}, "bader_charge_e": -0.55, "bader_charges_e": {"Ta1": 1.04, "I2": -0.41, "I3": -0.41, "I4": -0.39, "I5": -0.39}, "work_function_eV": {"clean": 4.94, "with_it": 4.88}, "d_band_centre_of_the_bonded_atoms_when_clean_eV": 0.62, "largest_move_of_a_slab_atom_Å": 0.31, "wavenumbers_cm-1": "23 32 43 46 63 68 78 86 87 103 108 114 123 132 149", "poses_and_their_eV_above_it_on_the_structures_mesh": [["Ta to 5 Si and 2 Ta; I to 1 Ta; I to 1 Si (×2); I to 1 Si and 1 Ta", 0.0], ["Ta to 5 Si and 2 Ta; I to 1 Si (×2); I to 1 Si and 1 Ta; I to 1 Ta", 0.0], ["Ta to 4 Si and 2 Ta; I to 1 Si and 1 Ta (×2); I to 1 Si", 0.3], ["Ta to 3 Si and 1 Ta; I to 2 Si and 2 Ta; I to 1 Si and 1 Ta", 0.72]], "structure_Å": "Ta1 0.00 0.00 0.93; I2 -2.62 -0.56 2.25; I3 2.78 0.21 2.59; I4 0.00 2.68 2.18; I5 0.31 -2.73 2.45; Si(s) -0.15 -0.01 -1.60; Ta(s) 0.66 2.55 -0.71; Ta(s) -2.55 -0.99 -0.67; Si(s) 1.67 -1.49 -0.65; Si(s) 2.53 0.85 0.07; Si(s) -0.73 -2.75 0.03; Si(s) -1.81 1.48 -0.04"}, "run_times": ["a search for a fragment's poses with the learned potential PET-MAD (92 atoms): 670 s on 16 vCPUs (AMD EPYC).", "relaxations with a learned potential, and not DFT (92 atoms): 29 s on one shared H100.", "rev-vdW-DF2 relaxation of a slab, 5 runs (87 to 92 atoms): 36 to 347 s each on 16 vCPUs (AMD EPYC).", "rev-vdW-DF2 single point on a slab, with a search for lower electronic states, 3 runs (87 to 92 atoms): 24 to 480 s each on 16 vCPUs (AMD EPYC).", "r²SCAN+rVV10 single point on a slab, with a search for lower electronic states, 2 runs (87 to 92 atoms): 135 to 691 s each on 16 vCPUs (AMD EPYC, Intel Xeon).", "optB88-vdW single point on a slab, with a search for lower electronic states, 2 runs (87 to 92 atoms): 43 to 111 s each on 16 vCPUs (AMD EPYC).", "RPBE single point on a slab, with a search for lower electronic states, 2 runs (87 to 92 atoms): 48 to 105 s each on 16 vCPUs (AMD EPYC).", "rev-vdW-DF2 force constants of an adsorbate by finite differences in the DFT code (92 atoms): 673 s on 16 vCPUs (AMD EPYC)."]}